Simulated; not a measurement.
{"formula": "CoV5O12", "space_group": "P1", "property": "phonon spectrum", "method": {"name": "harmonic phonons by finite displacements in r²SCAN+U", "program": "The DFT code for the forces and phonopy 4.13 for the dynamical matrices, with our own scripts for the force constants, their interpolation and the sums", "known_error": "In our tests of r²SCAN on magnetic insulators, mostly with a U, the highest optical frequency at Γ, without any longitudinal shift, was typically 1% from the measured one and at worst 35% (17 crystals), and the entropy, which lacks the spins' part, up to 22% too low (4). Those tests had phonopy's usual interpolation, and not this one, which hasn't been tested against measurement. It's least sure for the softest sound waves, which it can make too stiff or too soft, and so for the displacements, above all in layers, chains or molecules."}, "notes": ["The force constants are from frozen waves at 8 distinct wavevectors, on a superlattice that is at least 11 Å across.", "The LO–TO splitting is from Born charges and ε∞ found by perturbation theory with PBEsol+U, on the crystal as relaxed in PBEsol+U, with a U of 3.32 eV on Co and 2.4 eV on V, so the longitudinal modes and the highest frequency are less sure than the rest.", "The optical frequencies at Γ are without the shift of the longitudinal modes.", "The sums over the modes are given whether or not the crystal survives to each temperature, and leave out anharmonicity, thermal expansion and the spins' part.", "An instability between the calculated wavevectors could be missed, as could a weak one to a uniform strain.", "The Debye temperature is that of a Debye spectrum with the same mean frequency, and can lie far from the usual one, which rests on the sound waves.", "Wavevectors q are in the reciprocal axes of the conventional cell.", "The remaining notes are on the crystal's structure and ground state.", "In our tests on oxides, the gap in r²SCAN with a U missed measured ones by 0.5 eV on average, and was about as often too wide as too narrow.", "r²SCAN+U can choose the wrong magnetic order, or give one to a crystal that really has none.", "With a U, an order of the d orbitals can distort a crystal far more than it really does."], "caution": "Some of these results are doubtful; see the notes after them.", "structure": {"cell": {"a": 5.761, "b": 6.696, "c": 6.713, "alpha": 83.94, "beta": 74.88, "gamma": 74.65}, "sites": [["Co", "1a", 0, 0, 0], ["V", "1a", 0.0046, 0.8864, 0.5236], ["V", "1a", 0.4861, 0.2945, 0.301], ["V", "1a", 0.4972, 0.1735, 0.8275], ["V", "1a", 0.5096, 0.7012, 0.7016], ["V", "1a", 0.9885, 0.4756, 0.1194], ["O", "1a", 0.0149, 0.0087, 0.2964], ["O", "1a", 0.1165, 0.2787, 0.9525], ["O", "1a", 0.187, 0.4415, 0.2877], ["O", "1a", 0.3048, 0.7456, 0.5363], ["O", "1a", 0.3932, 0.8936, 0.875], ["O", "1a", 0.4733, 0.182, 0.5352], ["O", "1a", 0.5223, 0.4655, 0.8118], ["O", "1a", 0.6001, 0.1234, 0.1072], ["O", "1a", 0.6888, 0.4606, 0.2585], ["O", "1a", 0.8085, 0.7161, 0.5571], ["O", "1a", 0.8801, 0.0504, 0.7229], ["O", "1a", 0.9741, 0.7047, 0.0002]], "relaxed_in": "r²SCAN+U (U = 2.3 eV on Co and 1 eV on V)", "starting_structure": "a calculated one from the Alexandria database"}, "values": {"has_imaginary_modes": false, "highest_frequency_cm-1": 971, "optical_frequencies_at_gamma_cm-1": [76, 82, 90, 124, 128, 142, 144, 158, 168, 171, 184, 198, 199, 212, 220, 232, 237, 245, 267, 277, 283, 284, 294, 298, 316, 324, 327, 333, 334, 349, 356, 377, 382, 393, 408, 485, 539, 596, 599, 669, 676, 736, 756, 786, 818, 840, 850, 853, 867, 932, 938], "highest_longitudinal_frequency_at_gamma_cm-1": 953, "frequencies_at_zone_boundary_cm-1": {"q = (0, 1/2, 1/2)": [28, 47, 84, 89, 93, 108, 127, 136, 151, 152, 173, 176, 193, 199, 201, 206, 211, 218, 227, 236, 238, 240, 264, 274, 287, 293, 299, 301, 303, 322, 326, 339, 347, 360, 388, 393, 397, 404, 489, 539, 589, 605, 669, 676, 751, 763, 782, 814, 830, 839, 867, 875, 910, 971], "q = (1/2, 0, 1/2)": [36, 74, 78, 99, 102, 122, 128, 132, 158, 164, 170, 175, 196, 207, 207, 213, 215, 220, 227, 237, 250, 255, 258, 277, 281, 284, 291, 301, 302, 318, 330, 337, 343, 352, 382, 388, 396, 404, 528, 539, 558, 575, 736, 747, 759, 765, 780, 807, 833, 852, 860, 863, 932, 953], "q = (1/2, 1/2, 0)": [36, 76, 78, 97, 103, 120, 128, 130, 158, 162, 168, 178, 199, 203, 207, 213, 216, 217, 229, 233, 248, 254, 264, 279, 280, 285, 291, 301, 304, 322, 329, 334, 342, 354, 380, 387, 396, 406, 527, 539, 558, 575, 733, 745, 753, 773, 782, 809, 836, 848, 855, 867, 928, 957], "q = (0, 1/2, 0)": [53, 66, 70, 71, 80, 107, 114, 119, 140, 150, 159, 165, 184, 188, 204, 212, 222, 226, 232, 242, 243, 256, 266, 277, 285, 292, 297, 300, 315, 318, 332, 340, 353, 356, 383, 392, 399, 408, 494, 532, 592, 602, 670, 675, 758, 770, 786, 801, 839, 846, 862, 872, 924, 964], "q = (0, 0, 1/2)": [56, 66, 70, 71, 78, 105, 117, 120, 138, 146, 159, 171, 186, 191, 203, 209, 216, 227, 229, 240, 248, 256, 267, 276, 282, 292, 299, 300, 315, 316, 333, 339, 352, 355, 383, 393, 399, 407, 494, 531, 593, 602, 670, 675, 753, 768, 786, 801, 842, 853, 855, 872, 928, 962], "q = (1/2, 1/2, 1/2)": [60, 66, 101, 102, 116, 120, 151, 152, 157, 164, 176, 182, 187, 188, 206, 211, 217, 222, 230, 236, 239, 245, 258, 260, 278, 283, 303, 307, 309, 312, 319, 323, 353, 359, 389, 390, 396, 397, 527, 537, 557, 574, 734, 742, 750, 764, 777, 805, 823, 838, 860, 866, 913, 971], "q = (1/2, 0, 0)": [76, 80, 86, 90, 96, 102, 119, 125, 142, 147, 174, 179, 189, 193, 204, 208, 215, 217, 231, 233, 249, 254, 266, 276, 279, 289, 304, 315, 319, 323, 330, 338, 348, 355, 374, 384, 386, 411, 532, 543, 555, 568, 732, 743, 750, 773, 815, 823, 849, 854, 863, 867, 930, 945]}, "dispersion_cm-1": {"(ζ, 0, 0)": {"ζ = 0": [0, 0, 0, 76, 84, 90, 125, 128, 142, 144, 162, 169, 173, 184, 198, 199, 213, 220, 233, 237, 246, 267, 277, 283, 286, 294, 310, 319, 324, 328, 333, 334, 349, 356, 377, 382, 393, 408, 485, 539, 596, 599, 676, 730, 756, 785, 818, 837, 840, 851, 853, 869, 933, 939], "ζ = 1/4*": [43, 48, 72, 83, 111, 120, 126, 129, 136, 144, 152, 163, 181, 187, 193, 204, 210, 223, 230, 240, 248, 259, 269, 282, 287, 299, 303, 316, 321, 330, 335, 339, 344, 355, 373, 380, 391, 409, 501, 541, 576, 591, 702, 731, 757, 783, 816, 832, 844, 853, 857, 868, 932, 941], "ζ = 1/2": [76, 80, 86, 90, 96, 102, 119, 125, 142, 147, 174, 179, 189, 193, 204, 208, 215, 217, 231, 233, 249, 254, 266, 276, 279, 289, 304, 315, 319, 323, 330, 338, 348, 355, 374, 384, 386, 411, 532, 543, 555, 568, 732, 743, 750, 773, 815, 823, 849, 854, 863, 867, 930, 945]}, "(0, ζ, 0)": {"ζ = 0": [0, 0, 0, 77, 82, 90, 127, 128, 142, 145, 159, 169, 172, 185, 198, 199, 212, 220, 232, 237, 247, 268, 277, 284, 286, 294, 299, 317, 324, 328, 334, 337, 350, 357, 377, 385, 393, 412, 485, 540, 596, 599, 669, 676, 751, 765, 787, 818, 840, 853, 862, 867, 933, 948], "ζ = 1/4*": [34, 41, 66, 70, 82, 95, 121, 127, 135, 150, 154, 170, 181, 188, 196, 208, 214, 223, 226, 243, 248, 257, 276, 282, 287, 294, 300, 307, 314, 324, 330, 340, 351, 357, 382, 387, 396, 411, 489, 536, 594, 601, 669, 676, 755, 767, 786, 810, 839, 850, 861, 870, 927, 957], "ζ = 1/2": [53, 66, 70, 71, 80, 107, 114, 119, 140, 150, 159, 165, 184, 188, 204, 212, 222, 226, 232, 242, 243, 256, 266, 277, 285, 292, 297, 300, 315, 318, 332, 340, 353, 356, 383, 392, 399, 408, 494, 532, 592, 602, 670, 675, 758, 770, 786, 801, 839, 846, 862, 872, 924, 964]}, "(0, 0, ζ)": {"ζ = 0": [0, 0, 0, 76, 82, 90, 124, 128, 143, 145, 160, 169, 171, 184, 198, 199, 212, 220, 232, 237, 245, 268, 280, 283, 285, 294, 299, 318, 324, 328, 334, 336, 349, 357, 377, 385, 393, 412, 485, 539, 596, 599, 669, 676, 753, 756, 786, 818, 842, 853, 861, 870, 937, 946], "ζ = 1/4*": [35, 40, 66, 72, 82, 94, 122, 125, 137, 145, 158, 171, 180, 186, 197, 207, 214, 221, 226, 243, 251, 257, 274, 279, 288, 293, 300, 309, 315, 323, 331, 339, 350, 357, 382, 387, 395, 410, 489, 536, 594, 600, 670, 676, 753, 762, 786, 810, 842, 853, 858, 871, 931, 955], "ζ = 1/2": [56, 66, 70, 71, 78, 105, 117, 120, 138, 146, 159, 171, 186, 191, 203, 209, 216, 227, 229, 240, 248, 256, 267, 276, 282, 292, 299, 300, 315, 316, 333, 339, 352, 355, 383, 393, 399, 407, 494, 531, 593, 602, 670, 675, 753, 768, 786, 801, 842, 853, 855, 872, 928, 962]}}, "density_of_states": {"bin_width_cm-1": 50, "percent_of_modes": [1, 7, 9, 10, 12, 11, 11, 8, 2, 1, 3, 3, 0, 1, 3, 5, 5, 4, 2, 2]}, "mean_frequency_cm-1": 387, "mean_frequency_by_element_cm-1": {"Co": 185, "V": 363, "O": 414}, "debye_temperature_of_the_mean_frequency_K": 743, "widest_gap_cm-1": 69, "branch_groups": [{"branches": 34, "range_cm-1": [0, 362], "kinetic_energy_percent": {"O": 62, "V": 29}}, {"branches": 4, "range_cm-1": [372, 416], "kinetic_energy_percent": {"O": 89}}, {"branches": 4, "range_cm-1": [485, 605], "kinetic_energy_percent": {"O": 55, "V": 45}}, {"branches": 10, "range_cm-1": [669, 875], "kinetic_energy_percent": {"O": 76, "V": 24}}, {"branches": 2, "range_cm-1": [910, 971], "kinetic_energy_percent": {"O": 78, "V": 22}}], "zero_point_energy_meV_per_atom": 72.0, "vibrational_free_energy_meV_per_atom": {"50 K": 72, "100 K": 70, "200 K": 61, "298 K": 44, "600 K": -42, "1000 K": -211}, "vibrational_entropy_J_per_K_mol_atoms": {"50 K": 1.4, "100 K": 5.1, "200 K": 13.0, "298 K": 19.7, "600 K": 34.2, "1000 K": 46.2}, "isochoric_heat_capacity_J_per_K_mol_atoms": {"50 K": 2.9, "100 K": 8.1, "200 K": 14.8, "298 K": 18.4, "600 K": 22.7, "1000 K": 24.1}, "isochoric_specific_heat_at_298_K_J_per_g_K": 0.655, "mean_on_site_force_constant_N_per_m": {"Co": 142, "V": 601, "O": 227}, "rms_displacement_along_one_axis_at_298_K_Å": {"Co": 0.087, "V": 0.085, "O": 0.116}, "rms_displacement_along_one_axis_at_0_K_Å": {"Co": 0.044, "V": 0.041, "O": 0.065}, "rms_displacement_by_axis_at_298_K_Å": {"Co": {"a": 0.094, "b": 0.083, "c": 0.082}, "V": {"a": 0.08, "b": 0.087, "c": 0.087}, "O": {"a": 0.112, "b": 0.118, "c": 0.119}}}, "ground_state": {"method": "r²SCAN+U", "program": "dft", "energy_above_hull_meV_per_atom": 43, "magnetic_order": "ferromagnetic"}, "notes_on_the_results": {"notes": ["For the interpolation, each force constant, apart from the dipoles' part, which is summed by Ewald's method, is shared among its pair's periodic images, with weights that fall as the seventh power of their distance, and the shares are then adjusted to meet Born and Huang's conditions of rotational invariance and zero stress. That leaves the modes at the superlattice's own wavevectors as they were calculated.", "The zone's boundary is listed only where a wave doubles the cell. The softest mode there has 57% of its kinetic energy on O and 43% on V. O moves furthest.", "The forces are those of its calculated ferromagnetic order at 0 K.", "Its d or f orbitals are ordered, and how its modes split depends on which of their states the search found.", "The dispersion's lines are in the reciprocal axes of the conventional cell, and run from Γ up to the wave that doubles the primitive cell. A point with * is interpolated, which is least sure for the lowest branches, and can make a real mode imaginary, or an imaginary one real. At ζ = 0 the longitudinal modes have their shift for that direction.", "The remaining notes are on the crystal's structure and ground state.", "The crystal's structure is within 0.1 Å of space group C2.", "The crystal's relaxation began in space group C2 with 18 atoms in the primitive cell, and didn't keep that symmetry."]}, "run_times": {"this_property": ["r²SCAN+U single point, 487 runs (spin-polarised): from 46 s (18 atoms, 288 k-points) to 17 min (36 atoms, 144 k-points) on 16 vCPUs, summing to 30 h.", "PBEsol+U single point, 8 runs (18 atoms, 36 k-points, spin-polarised): from 10 s (light settings) to 28 s on 4 vCPUs (AMD EPYC), summing to 2.3 min.", "PBEsol+U single point (18 atoms, 256 k-points, spin-polarised): 31 s on 16 vCPUs (AMD EPYC).", "PBEsol+U search for the lowest filling of the orbitals, 2 runs (18 atoms, 12 k-points, spin-polarised, light settings): 12 s to 2.1 min each on 4 vCPUs (AMD EPYC).", "PBEsol+U relaxation, 2 runs (18 atoms, spin-polarised): 27 s (175 k-points, 2 steps) and 78 s (80 k-points, 8 steps) on 16 vCPUs.", "PBEsol+U single point with band energies, 2 runs (18 atoms, 175 k-points, spin-polarised): 21 s (bands at 37 k-points) and 41 s (bands at 296 k-points) on 16 vCPUs (AMD EPYC).", "PBEsol+U DFPT permittivity and Born charges with their ground state (18 atoms, 175 k-points, 640-point k-mesh for the field's response in a reduced basis, spin-polarised): 13 min on 32 vCPUs (AMD EPYC).", "phonopy, phonon spectrum and thermal properties from given force constants (18 atoms): 7 s on 4 vCPUs (AMD EPYC).", "phonopy, phonon spectrum and thermal properties from given force constants (18 atoms): 85 s on 1 vCPU (Intel Xeon).", "phonopy, phonon density of states from given force constants (18 atoms): 30 s on 1 vCPU (Intel Xeon).", "phonopy, phonon dispersion from given force constants (18 atoms): 1 s on 1 vCPU (Intel Xeon).", "Together these used 495 vCPU-hours."]}}